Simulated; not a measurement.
{"molecule": "Nb(NtBu)Br", "what": "The cross section and rate for the ionisation of bromo(tert-butylimido)niobium by electrons, with its polarisability, in the gas", "formula": "C4H9BrNNb", "ligands": {"NtBu": "tert-butylimido"}, "about": "Each species is calculated as one molecule in vacuum, in its lowest form found. Molecules are chosen to fill series, and some have never been made.", "series": ["The ions of M(NtBu)Br, in the gas", "The ions of Nb(NtBu)X, in the gas", "The ions of Nb(NtBu)Brₙ, in the gas"], "method": {"structure": "The lowest form found of the neutral, a triplet, from starts that the learned potential OrbMol-v2 proposed. It was relaxed in ωB97X-D3(BJ), in PySCF.", "cross_section": "The binary-encounter-Bethe (BEB) model of Kim and Rudd (Phys. Rev. A 50, 3954), a formula with no fitted constant, on the binding and kinetic energies of Hartree–Fock orbitals from PySCF 2.15.1. Those are in def2-TZVP. The level with the largest share (69%) of the orbital that ωB97X-D3(BJ)'s ion lacks is moved to ωB97M-V's vertical ionisation energy, as is any that lies above that, and the others keep Hartree–Fock's energies, which are often too deep. The rates depend strongly on those levels, so they're rougher than the peak. It's the total over all the ions that a collision gives, but leaves out excitation followed by autoionisation. Orbitals of like energies are listed together. Atoms beyond Ne have that basis uncontracted, and SBKJC core potentials, after Huo and Kim (Chem. Phys. Lett. 319, 576). Ionisation from those cores is left out.", "on_G₀W₀'s_levels": "The same sum, on ωB97X-D3(BJ)'s orbitals in that basis, with their binding energies from PySCF's G₀W₀ (density-fitted, by analytic continuation), and with no level moved. Each estimates a band of the photoelectron spectrum, without spin–orbit coupling, though beyond about 20 eV a real band often breaks up into satellites. Levels that DFT puts deeper than 40 eV only keep DFT's energies, and are marked so. A level's make-up is Löwdin's, in the free atoms' orbitals. Each spin has levels of its own, which only roughly stand for the ion's multiplets.", "dipole_and_polarisability": "ωB97M-V without its VV10 term, in PySCF, with all electrons in x2c-TZVPPall and diffuse functions. The polarisability is the electronic part alone, from the dipole in small static fields."}, "checks_against_measurements": ["On 1 measured peak cross section of a transition metal's compound, BEB on Hartree–Fock's levels is off by 0.30 Å² (2.0%), but that is too few to judge. BEB on G₀W₀'s levels is off by 9.7%.", "The rates, and the cross sections away from the peak, aren't checked.", "On 23 measured first photoelectron bands of transition metals' compounds (mostly closed shells), G₀W₀ is off by a mean of 0.25 eV (2.6%) and at most 0.7 eV, which passes the limit of 5% that was set beforehand. Their deeper levels aren't checked.", "On 16 measured polarisabilities (of hydrides, halides, three metallocenes and OsO4), ωB97M-V is off by a mean of 0.31 Å³ (3.6%), which passes the limit of 6% that was set beforehand, as do its trends. It had no case like this one, so this counts as unchecked."], "vertical_ionisation_energy_eV": {"ωB97M-V": 6.95, "PBE0-D3(BJ)": 6.93, "r²SCAN-D4": 6.89, "B2GP-PLYP-D3(BJ)": 6.86, "CCSD(T)": 6.87}, "Hartree–Fock_orbitals_[binding_eV,kinetic_eV,electrons]": [[8.0, 26.8, 1], [9.0, 36.4, 1, "moved to the ionisation energy"], [9.6, 34.3, 1], [10.3, 39.2, 1], [10.8, 23.4, 1], [10.9, 18.8, 2], [11.3, 35.6, 1], [11.3, 40.1, 1], [11.5, 25.1, 1], [12.1, 25.0, 2], [13.1, 33.1, 2], [13.4, 33.6, 2], [13.6, 40.1, 2], [14.0, 28.4, 2], [14.9, 27.0, 4], [16.5, 27.2, 4], [16.8, 32.7, 2], [19.8, 41.9, 2], [25.4, 34.8, 4], [25.8, 47.3, 1], [26.8, 14.3, 1], [26.8, 19.6, 1], [27.1, 42.1, 1], [31.0, 40.2, 1], [31.9, 45.3, 1], [43.8, 46.2, 2], [45.7, 44.2, 1], [47.8, 44.6, 3], [74.0, 30.9, 1], [76.6, 30.5, 1], [305.6, 435.9, 8], [423.1, 602.0, 2]], "BEB_cross_section_Å²": {"8 eV": 0.152, "10 eV": 0.71, "12 eV": 1.74, "15 eV": 4.35, "20 eV": 9.29, "30 eV": 15.8, "50 eV": 20.8, "70 eV": 21.7, "100 eV": 20.9, "200 eV": 16.3, "500 eV": 9.46, "1000 eV": 5.71}, "its_peak": {"eV": 70, "Å²": 21.7}, "BEB_rate_coefficient_for_Maxwellian_electrons_m³_per_s": {"kT = 2 eV": {"value": 1.1e-15, "with_the_methods'_highest_and_lowest_ionisation_energies": [1.1e-15, 1.1e-15]}, "kT = 3 eV": {"value": 6.6e-15, "with_the_methods'_highest_and_lowest_ionisation_energies": [6.6e-15, 6.7e-15]}, "kT = 5 eV": {"value": 3.6e-14, "with_the_methods'_highest_and_lowest_ionisation_energies": [3.6e-14, 3.6e-14]}, "kT = 10 eV": {"value": 1.7e-13, "with_the_methods'_highest_and_lowest_ionisation_energies": [1.7e-13, 1.7e-13]}}, "on_G₀W₀'s_levels": {"G₀W₀_levels_[binding_eV,kinetic_eV,electrons,make-up]": [[7.2, 28.7, 1, "54% Nb 4d, 39% Nb 5s"], [7.3, 41.4, 1, "77% Nb 4d"], [9.5, 38.3, 3, "45% N 2p, 22% Br 4p"], [9.7, 41.9, 1, "44% N 2p, 32% Nb 4d"], [10.4, 21.1, 3, "79% Br 4p"], [10.5, 20.4, 1, "78% Br 4p"], [11.3, 25.2, 2, "67% Br 4p"], [12.3, 33.6, 4, "58% C 2p, 26% H 1s"], [12.4, 40.4, 2, "39% C 2p, 25% N 2p"], [13.1, 29.2, 2, "57% C 2p, 41% H 1s"], [13.9, 27.5, 4, "58% C 2p, 34% H 1s"], [15.2, 27.6, 4, "65% C 2p, 24% H 1s"], [15.3, 34.0, 2, "47% C 2p"], [17.6, 42.5, 2, "31% C 2p, 22% H 1s"], [22.3, 35.6, 4, "47% C 2s, 32% H 1s"], [22.6, 48.3, 2, "32% N 2s, 24% C 2s"], [22.9, 14.4, 2, "91% Br 4s"], [26.6, 42.6, 2, "48% C 2s, 22% N 2s"], [39.0, 46.1, 1, "99% Nb 4p"], [40.6, 45.3, 1, "99% Nb 4p", "DFT's"], [41.9, 44.7, 4, "96% Nb 4p", "DFT's"], [66.5, 30.9, 2, "97% Nb 4s", "DFT's"], [279.6, 435.5, 8, "99% C 1s", "DFT's"], [391.8, 601.3, 2, "100% N 1s", "DFT's"]], "BEB_cross_section_Å²": {"8 eV": 0.213, "10 eV": 0.873, "12 eV": 2.44, "15 eV": 5.8, "20 eV": 11.5, "30 eV": 18.8, "50 eV": 24.0, "70 eV": 24.7, "100 eV": 23.6, "200 eV": 18.2, "500 eV": 10.5, "1000 eV": 6.31}, "its_peak": {"eV": 67, "Å²": 24.7}, "BEB_rate_coefficient_for_Maxwellian_electrons_m³_per_s": {"kT = 2 eV": 1.4e-15, "kT = 3 eV": 8.5e-15, "kT = 5 eV": 4.5e-14, "kT = 10 eV": 2e-13}, "agreement": "Its first level, at 7.17 eV, is 3% above ωB97M-V's vertical ionisation energy without its spin–orbit shift. Its peak is 14% above that on Hartree–Fock's levels, and its rate at kT = 3 eV is 30% above theirs."}, "in_ωB97M-V": {"dipole_moment_D": 3.2, "mean_polarisability_Å³": 21.3}, "atoms_in_ωB97X-D3(BJ)_Å": "Nb 0.000 0.000 0.000; C -3.641 -0.922 0.633; C -3.034 0.484 0.710; C -3.569 1.364 -0.427; C -3.326 1.126 2.073; N -1.595 0.369 0.559; H -3.235 -1.561 1.433; H -3.403 -1.388 -0.335; H -4.737 -0.878 0.743; H -3.110 2.364 -0.388; H -4.662 1.477 -0.347; H -3.333 0.912 -1.403; H -2.918 0.505 2.886; H -4.413 1.231 2.225; H -2.867 2.124 2.136; Br 0.165 -1.263 -2.116", "run_times": ["ωB97X-D3(BJ) relaxations of a neutral species, with its vibrations, and its single points in four functionals and with spin–orbit coupling, and its ions at that structure, its Hartree–Fock orbitals and its dipole in small fields, in PySCF (16 atoms): 2,171 s on 8 vCPUs (AMD EPYC).", "ωB97X-D3(BJ) single points of a neutral and its cation, with the neutral's Hartree–Fock orbitals and G0W0 levels, in PySCF (16 atoms): 403 s on 8 vCPUs (Intel Xeon)."]}